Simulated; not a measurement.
{"defect": "N in place of O", "place": "7.0 Å from the electrode's outer plane at interface 1, in the monoclinic HfO₂", "stack": "monoclinic HfO₂(010) between TiN(001) electrodes", "series": ["N in place of O, in a stack of monoclinic HfO₂(010) between TiN(001) electrodes, by its depth"], "model": "The clean cell has 288 atoms and an area of 107 Å², with sides of 10.6 and 10.7 Å. It repeats the electrode and the oxide with no vacuum, so it's a shorted capacitor with two interfaces, whose outer planes of metal are 21.5 Å apart. The electrode is 5 atomic planes of rock-salt TiN(001). It's strained by +2.5% and −3.0% in the plane, to fit the oxide, which has r²SCAN's lattice. The oxide has its exact formula, with no further oxygen for the electrode. From interface 1 to 2, its planes of 8 cations have 12, 12, 16, 16, 16, 16, 13 and 11 O atoms before, between and after them. The electrode has drawn O outwards, so that the oxide's outer layers are rebuilt and have O vacancies of their own. The learned potential PET-MAD annealed its faces from 2200 K, with springs that kept the electrode whole and the layers from mixing. r²SCAN took the lowest of 3 such stacks, tried 14 local disturbances on it (none of the last round lowered it by over 0.06 eV), and relaxed its atoms and period. It is one model, and a real interface has many structures. ", "method": "Plane-wave PAW DFT, with waves that fade out about a cutoff of 510 eV and end at 561, a shifted 2×2×1 k-mesh and 0.2 eV of Gaussian smearing, extrapolated to none. The meta-GGA r²SCAN and the screened hybrid HSE06 each relaxed all the atoms, and the meta-GGA LAK is a single point on r²SCAN's structures. Each functional's last run had a search for lower electronic states, and a free spin unless a note says otherwise. A hybrid gives the oxide the widest gap of these, and is the least suited to the metal. The learned potential PET-MAD relaxed 26 starts at this site. r²SCAN relaxed 1 of the resulting forms, and then the lowest with its ions moved as for a higher and a lower charge. HSE06 began from r²SCAN's lowest, from any near rival of another charge, and with those moves if a level lay near the Fermi level. Before r²SCAN's lowest form was chosen, another learned potential relaxed 64 distortions of the best so far, and r²SCAN relaxed 1 of the new forms that it gave. The lattice is the clean stack's. Every formation energy includes r²SCAN's step to a 4×4×1 mesh, which is +0.00 eV. The oxide's band edges are its bulk's in the same functional, lined up by the potential at its inner atoms. The cell is neutral, so any charge on the defect comes from the electrodes, whose Fermi level sets it. Every value is for this cell's 9.4 × 10¹³ defects per cm², with no correction to a lone defect. Inside the oxide that density favours smaller charges, lowers a positive defect's levels and raises a negative one's. No value has vibrations or temperature.", "known_errors": "Against 10 measured barriers for electrons, in stacks with stoichiometric interfaces, HSE06 was 1.34 eV off on average (42% of their size), mostly too low. That failed our check, as it did no better between like cases than predicting no change. Against 8 measured barriers for electrons, in stacks with oxidised interfaces, HSE06 was 0.80 eV off on average (25% of their size), mostly too low. That failed our check, as it did no better between like cases than predicting no change. A defect's shift of the barrier had the measured sign in 9 of 9 cases in HSE06, as a median over sites, though 7 of those medians were under 0.1 eV. No formation energy or size of a shift was checked. Where this model's barriers differ from a real gate's, a defect inside the oxide can take another charge there, and its energy differs by about its charge times that. In r²SCAN, doubling the cell's area (at one k-point) lowered the formation energies of charged defects inside the oxide by 0.07 to 0.21 eV in HfO₂ (four cases, averaging 3.5% of their mean size) and by 0.4 to 0.5 eV in SiO₂ (three, 23%). It moved two in amorphous Al₂O₃ by −0.1 and +0.7 eV, the second of which had rebuilt the small cell's glass, and two at an interface by up to 0.06 eV. A harder search, from other random starts, agreed within 0.02 eV in 22 of 23 sampled cases, and lowered one O vacancy in a glass by 1.4 eV (23%). Both used only PET-MAD. Further starts from another learned potential lowered 5 of 50 cases by over 0.1 eV, by a median of 0.4 eV (19%) and up to 4.8, and the method says whether this case had those. No search annealed, so a lower form can still be missed, above all in a glass.", "notes": ["In HSE06 and r²SCAN the bonding also changed over 5 Å from the defect (Hf133–O137), which is particular to this model, and the bands' shifts include that dipole. Atoms there moved by up to 1.6 Å, so in another cell the energy could differ by half an eV or more.", "The clean oxide has filled states of its own in its gap, 0.6 eV under the Fermi level in r²SCAN."], "conventions": "A formation energy exchanges atoms with N₂ molecules and O₂ molecules. Edges and peaks count from the Fermi level, and the near atoms' places from the defect, with z rising through the oxide from interface 1 to 2. The barrier runs from the Fermi level to the oxide's conduction edge, and HSE06's is for its own relaxed stack. The bands' shift fades towards a far electrode because the two are shorted. A peak is one in the density of Kohn–Sham states on the oxide's atoms near the defect, between −5 and +2.8 eV, and isn't a charge transition level. An orbital of both spins that lay wholly on those atoms would count as two states. The defect's charge state counts from the clean site, and is inferred from the count of electrons, the spin and the electrode's gain of Bader electrons, where those agree. Other charge states are given if they were found within 0.7 eV in r²SCAN, or 0.35 in HSE06. The electrode's gain is a tenth to four fifths of the charge, since the oxide's polarisation offsets part of it, and its outer layer can take part.", "the_site_in_the_clean_stack_in_r²SCAN": [{"atom": "O174", "bonds_angstrom": ["Hf 2.03", "Hf 2.04", "Hf 2.10"], "bader_charge": -1.33}], "formation_energy_eV": {"HSE06": 2.16}, "inferred_charge_state": {"HSE06": "−1", "LAK": "−1", "r²SCAN": "−1"}, "agreement_of_the_functionals": {"formation_energy": "the same sign in all, with a spread of 0.08 eV, or 4% of its mean size"}, "relaxed_structure": {"HSE06": {"bonds_angstrom": {"N289": {"Hf158": 2.08, "Hf182": 2.12, "Hf178": 2.15, "Hf153": 2.19}}, "new_bonds_between_host_atoms_angstrom": {"Hf133–O137": 2.26, "Hf134–O150": 1.9, "O137–Hf157": 2.22, "O138–Hf153": 2.13, "O140–Hf158": 2.24, "Hf154–O173": 2.26}, "broken_bonds_angstrom": {"N106–Hf134": 3.23, "O121–Hf134": 3.37, "Hf134–O146": 3.24, "Hf135–O150": 3.79, "O150–Hf160": 3.45, "Hf153–O169": 3.35, "Hf154–O170": 3.2}, "largest_move_of_a_host_atom_angstrom": {"within 5 Å": 1.55, "beyond": 1.59}, "near_atoms_angstrom": {"N289": [0.0, 0.0, 0.0], "Hf158": [-1.36, -1.17], "Hf182": [0.3, 1.55, 1.42], "Hf178": [-1.47, -1.18, 1.02], "Hf153": [-1.36, 0.92, -1.44], "O168": [-0.28, -2.58, -0.02], "O138": [0.03, -0.17, -2.63], "O186": [-1.36, 0.49, 2.22], "O161": [-2.66, -0.17, -0.23], "O166": [-1.1, 2.46, -0.07], "O162": [2.76, -0.18, -0.53], "O170": [1.51, 2.56, 0.03], "O198": [1.3, 0.49, 2.85], "O194": [-0.08, -2.06, 2.58], "O171": [2.42, -2.62, -0.03], "O148": [2.58, -2.62], "O140": [0.18, -2.99, -2.44]}}, "r²SCAN": {"bonds_angstrom": {"N289": {"Hf158": 2.08, "Hf182": 2.12, "Hf178": 2.15, "Hf153": 2.19}}, "new_bonds_between_host_atoms_angstrom": {"Hf133–O137": 2.25, "Hf134–O150": 1.91, "O137–Hf157": 2.22, "O138–Hf153": 2.14, "O140–Hf158": 2.24, "Hf154–O173": 2.27}, "broken_bonds_angstrom": {"N106–Hf134": 3.22, "O121–Hf134": 3.35, "Hf134–O146": 3.22, "Hf135–O150": 3.78, "O150–Hf160": 3.42, "Hf153–O169": 3.32, "Hf154–O170": 3.17}, "largest_move_of_a_host_atom_angstrom": {"within 5 Å": 1.54, "beyond": 1.58}}}, "other_minima_without_the_electronic_search": {"HSE06": [{"eV_higher": 0.12, "bonded_to": "four Hf"}], "r²SCAN": [{"eV_higher": 0.15, "bonded_to": "four Hf"}]}, "electrons": {"HSE06": {"oxide_edges_nearest_the_defect_in_the_clean_stack_eV": {"valence": -4.62}, "those_edges_as_the_layer_of_defects_shifts_them_eV": {"valence": -4.39, "conduction": 1.29}, "peaks_that_it_adds_in_that_gap": [{"eV": -4.2, "state": "filled", "states_on_the_near_atoms": 3.0, "mostly_on": ["N289"]}], "bader_electrons_gained_by_the_electrode": -0.54, "bader_charges": {"N289": -1.78, "Hf158": 2.7, "Hf182": 2.72, "Hf178": 2.71, "Hf153": 2.7}, "their_changes_from_the_clean_stack": {"Hf158": -0.04, "Hf182": -0.05, "Hf178": -0.06, "Hf153": -0.01}, "spin_on_the_near_atoms_muB": 0.0, "shift_of_the_oxide's_bands_eV_by_distance_from_that_interface": {"5 Å": 0.06, "9 Å": 0.22, "12 Å": 0.15, "15 Å": 0.11, "17 Å": 0.07}}, "LAK": {"oxide_edges_nearest_the_defect_in_the_clean_stack_eV": {"valence": -3.96}, "those_edges_as_the_layer_of_defects_shifts_them_eV": {"valence": -3.74}, "peaks_that_it_adds_in_that_gap": [{"eV": -3.56, "state": "filled", "states_on_the_near_atoms": 2.4, "mostly_on": ["N289"]}], "bader_electrons_gained_by_the_electrode": -0.55, "bader_charges": {"N289": -1.8, "Hf158": 2.71, "Hf182": 2.73, "Hf178": 2.72, "Hf153": 2.71}, "their_changes_from_the_clean_stack": {"Hf158": -0.03, "Hf182": -0.04, "Hf178": -0.06, "Hf153": 0.0}, "spin_on_the_near_atoms_muB": 0.0, "shift_of_the_oxide's_bands_eV_by_distance_from_that_interface": {"5 Å": 0.07, "9 Å": 0.23, "12 Å": 0.16, "15 Å": 0.12, "17 Å": 0.07}}, "r²SCAN": {"oxide_edges_nearest_the_defect_in_the_clean_stack_eV": {"valence": -3.81}, "those_edges_as_the_layer_of_defects_shifts_them_eV": {"valence": -3.6, "conduction": 0.99}, "peaks_that_it_adds_in_that_gap": [{"eV": -3.45, "state": "filled", "states_on_the_near_atoms": 2.7, "mostly_on": ["N289"]}], "bader_electrons_gained_by_the_electrode": -0.51, "bader_charges": {"N289": -1.75, "Hf158": 2.65, "Hf182": 2.67, "Hf178": 2.67, "Hf153": 2.66}, "their_changes_from_the_clean_stack": {"Hf158": -0.04, "Hf182": -0.05, "Hf178": -0.06, "Hf153": 0.0}, "spin_on_the_near_atoms_muB": 0.0, "shift_of_the_oxide's_bands_eV_by_distance_from_that_interface": {"5 Å": 0.06, "9 Å": 0.22, "12 Å": 0.15, "15 Å": 0.11, "17 Å": 0.07}}}, "run_times": ["search of the defect's forms with the learned potential PET-MAD (288 atoms): 485 s on 16 vCPUs (AMD EPYC).", "relaxation with r²SCAN, 2 runs (288 atoms): 193 to 631 s each on 16 vCPUs (AMD EPYC, Intel Xeon 6975P-C).", "single point with r²SCAN, 5 runs (288 atoms): 371 to 2,666 s each on 32 vCPUs (AMD EPYC, AMD EPYC 9755, Intel Xeon).", "relaxation with r²SCAN, 4 runs (288 atoms): 1,344 to 2,451 s each on 32 vCPUs (AMD EPYC 9755, Intel Xeon).", "relaxations with a learned potential, and not DFT (288 atoms): 9 s on one shared H100.", "single point with HSE06, 2 runs (288 atoms): 215 to 234 s each on one H200.", "relaxation with HSE06 (288 atoms): 38 s on one H200.", "relaxation with HSE06, 3 runs (288 atoms): 38 to 77 s each on one H100.", "single point with HSE06, 2 runs (288 atoms): 268 to 271 s each on one H100.", "single point with LAK, 3 runs (288 atoms): 1,003 to 2,116 s each on 32 vCPUs (Intel Xeon)."]}